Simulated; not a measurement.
{"formula": "C7H2ClF3O2", "space_group": "P2_1/c", "property": "band gap", "method": {"name": "HSE06, without phonons or spin–orbit coupling, but for the values that name the coupling", "program": "dft", "known_error": ""}, "notes": ["Coordinates of k are in the reciprocal axes of the conventional cell."], "structure": {"cell": {"a": 4.306, "b": 13.509, "c": 12.211, "beta": 106}, "sites": [["C", "4e", 0.0848, 0.2349, 0.271], ["C", "4e", 0.1415, 0.1379, 0.2438], ["C", "4e", 0.168, 0.1874, 0.7126], ["C", "4e", 0.2845, 0.1181, 0.1572], ["C", "4e", 0.3151, 0.2049, 0.6255], ["C", "4e", 0.372, 0.1976, 0.099], ["C", "4e", 0.3987, 0.1167, 0.5673], ["H", "4e", 0.1198, 0.112, 0.7329], ["H", "4e", 0.3815, 0.5666, 0.0354], ["O", "4e", 0.31, 0.0342, 0.5885], ["O", "4e", 0.4287, 0.6328, 0.0041], ["Cl", "4e", 0.3463, -0.0014, 0.1228], ["F", "4e", 0.0527, 0.0644, 0.3003], ["F", "4e", 0.0588, 0.7504, 0.6462], ["F", "4e", 0.5117, 0.1765, 0.0173]], "relaxed_in": "r²SCAN+rVV10", "starting_structure": "a measured one from the Crystallography Open Database"}, "values": {"band_gap_eV": 3.94, "gap_type": "indirect", "valence_top_at": "zone-boundary point k = (0.5, 0, 0)", "conduction_bottom_at": "Γ", "least_direct_gap_eV": 4.3, "least_direct_gap_at": "Γ", "band_gap_with_spin_orbit_eV": 3.94}, "ground_state": {"method": "r²SCAN+rVV10", "program": "dft", "energy_above_hull_meV_per_atom": 233, "band_gap_eV": 3.12, "magnetic_order": "none"}, "notes_on_the_results": {"notes": ["Spin–orbit coupling doesn't change the gap in r²SCAN on this structure, and so is taken not to change HSE06's.", "The remaining notes are on the crystal's structure and ground state.", "Its volume ends 9% smaller than in the measured structure from which it began. The calculation leaves out thermal and zero-point expansion."]}, "run_times": {"this_property": ["HSE06 single point with band energies (60 atoms, 10 k-points, bands at 6 k-points): 41 s on 32 vCPUs (Intel Xeon).", "r²SCAN single point, 2 runs (60 atoms): 15 s (20 k-points) and 22 s (56 k-points) on 16 vCPUs (Intel Xeon).", "r²SCAN single point with band energies, 3 runs (60 atoms, 20 k-points): from 20 s (bands at 18 k-points) to 31 s (bands at 45 k-points) on 16 vCPUs (Intel Xeon), summing to 77 s.", "r²SCAN+SOC single point with band energies (60 atoms, 20 k-points, with a search for the band edges over many further k-points): 64 s on 16 vCPUs (Intel Xeon).", "Together these used 69 vCPU-minutes.", "Of these, the runs added for a study of the band edges with spin–orbit coupling (methods run: r²SCAN, r²SCAN+SOC) used 47 vCPU-minutes.", "A calculation may also rest on runs that weren't added for it."]}}